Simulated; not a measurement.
{"property": "formation energy and charge levels of a defect in a 2D semiconductor or insulator", "host": "monolayer SnSe₂ (1T)", "formula": "SnSe2", "defect": "an adatom of Cl", "symbol": "Cl_ad", "series": ["Adatoms on monolayer SnSe₂, with what is put in changing", "Monolayers with Cl as an adatom, with the host changing"], "method": "Plane-wave PAW DFT in our DFT code, on a free-standing monolayer that repeats only in its plane, with no symmetry and no vibrations. r²SCAN+rVV10 made 88 rough relaxations in a cell of 36 sites at one k-point, from different sites, remade bonds, random moves and net spins, and from the lowest neutral shapes among 120 relaxations in the learned potential PET-MAD and in another. r²SCAN+rVV10 relaxed the lowest few at each charge in the main cell of 108 sites at Γ, and HSE06, which has no dispersion here, relaxed the lowest few of those, and each charge's shape at the next. r²SCAN+rVV10 also tried HSE06's lowest. rev-vdW-DF2 relaxed only r²SCAN+rVV10's lowest, or failing that HSE06's. Each of these three functionals has its own lattice, which is held. Forces were brought under 0.025 eV/Å. The charges from −2 to +2 were tried. The screened hybrid is a single point on HSE06's structure. It is r²SCAN with a share of exact exchange that follows the sheet's calculated screening, from 10% at short range to 100% at long range. Spin–orbit coupling is only in the values that name it, which are single points with any moment along the normal. Each listed charge's lowest state in the main cell was tested by our DFT code's search for lower electronic states. A charged cell is corrected to a lone defect by our own form of the dielectric-slab correction (after Komsa and others, Phys. Rev. X 4, 031044), with r²SCAN+rVV10's static polarisabilities and the far atoms' potentials.", "lab_check_and_known_error": "This kind missed its lab check for levels, sites and ionisation energies, and passed it for the type of doping. The levels were measured by tunnelling in Mo and W dichalcogenides on substrates, while these sheets are free, and are themselves uncertain by 0.1 to 0.35 eV. With spin–orbit shifts added, HSE06's one-electron levels missed 21 measured depths by 0.30 eV on average (14% of the gap, against a mark of 10%), mostly by being shallower, and ordered 87% of clearly different pairs rightly. Its charge transition levels missed 12 by 0.29 eV (15%), the screened hybrid's by 0.27 (14%), and both ordered only 55% rightly. HSE06 had the measured type of doping in 24 of 26 cases, and the site, shape or spin in 10 of 14, some of them measured on thicker crystals, and two hosts' ionisation energies missed by 3% on average. Before doubtful measurements were set aside those were 25 of 29, 10 of 15 and, for three hosts, 6%. No formation energy was checked against a measurement. In r²SCAN+rVV10, and mostly in Mo and W dichalcogenides, a cell about twice as large moved formation energies and levels by 0.02 eV on average (under 1% of the mean energy or gap), though a shallow carrier's can move by 0.2. In that functional VASP repeated 49 formation energies to 0.02 eV on average (0.7% of their mean size), and 99 levels to under 0.01 eV (0.3% of the gap). In 59 cases from across this kind, a search with three times the starts found an HSE06 state that was over 0.1 eV lower (4% of a typical gap) at 10 of 195 charges, by up to 0.85 eV, though at none in a Mo or W dichalcogenide.", "definitions": "A defect counts as named while its guests stay near their sites and no other atom leaves its own by most of a bond. Other defects of the same atoms, such as swaps, weren't searched in full. Charge transition levels are thermodynamic, between the lowest shapes and spins found at each charge, and include the weakly screened energy of charging a sheet in vacuum. Of the band gaps, only the screened hybrid's and G₀W₀'s have that energy too, so a level just beyond another method's edge (a negative depth) can be inside a free sheet's gap. The screened hybrid's depths can be a few tenths of an eV too large, as its gap is mostly wider than G₀W₀'s and lacks spin–orbit coupling. A substrate or a dielectric would narrow the gap, and make donors and acceptors shallower. A carrier spreads over the cell if its mean weight on the outer half of the atoms is over 60% of that on all. A charge that is only such a carrier isn't counted, and a method that doesn't hold a charge has no value for its levels. A defect that is positive at mid-gap acts as a donor, and one that is negative as an acceptor, while a neutral one may still be a deep trap. There two charges are given where a level lies within 0.1 eV, and a neutral defect's spread carrier counts as given up. The screening length is 2π times the in-plane polarisability. One-electron levels are Kohn–Sham eigenvalues above that method's valence band, aligned by the far atoms with no charge correction. They're among the ten bands on either side of the last filled one, less those that spread over the cell. Without spin or spin–orbit coupling each holds two electrons. HSE06's solid reservoirs have r²SCAN+rVV10's cells, which are scaled to its own minimum unless they hold layers, chains or molecules. In a limit that is rich in one of the host's elements, the monolayer sets the other's, and no further compound is considered. A method in which the monolayer is unstable against its elements has no such limits. Heights count from the bent sheet, and nearest atoms are in Å from the defect's middle, with z along the normal. Moments are Hirshfeld's. A small v is a vacancy.", "notes": ["Cl_ad(+1) ended with another shape in rev-vdW-DF2 than it started with.", "Cl_ad(0) ended with another shape in rev-vdW-DF2 than it started with.", "At the charge +2, r²SCAN+rVV10 didn't hold a further hole at the defect.", "At the charge -2, r²SCAN+rVV10 didn't hold a further electron at the defect."], "host_values": {"lattice_constants_Å": {"HSE06": [3.823], "r²SCAN+rVV10": [3.815], "rev-vdW-DF2": [3.848]}, "bonds_in_HSE06_Å": {"Sn–Se": [2.7]}, "band_gap_eV": {"HSE06": 1.52, "screened hybrid": 2.36, "r²SCAN+rVV10": 1.1, "rev-vdW-DF2": 0.71, "r²SCAN+rVV10 with spin–orbit coupling": 1.08, "G₀W₀ from r²SCAN, on HSE06's structure": 2.19}, "valence_band_from_the_vacuum_eV": {"HSE06": -6.58, "screened hybrid": -7.05, "r²SCAN+rVV10": -6.34, "rev-vdW-DF2": -6.17, "r²SCAN+rVV10 with spin–orbit coupling": -6.29}, "static_screening_length_in_r²SCAN+rVV10_Å": 57.8, "carriers_trapped_by_the_perfect_sheet": {"about": "In the same cells and methods, the sheet with no defect was searched for a pair of holes or of electrons that traps itself, from joined atoms and broken bonds, and in HSE06 for a single carrier, from a few distortions. A positive depth means that they are lower trapped than in the band, and a negative one that the state is metastable. No barrier to trapping was calculated, and none of this was checked against a measurement.", "states": [{"carriers": "two holes", "structure_in_HSE06": "Of the host's atoms, these have drawn together: Se–Se from 3.82 to 2.39 Å. Of the host's atoms, these have drawn apart: Se–Sn from 2.70 to 3.85 Å (×2). The sheet bends by 0.2 Å across the cell.", "transition": "(+2/0)", "above_the_valence_band_eV": {"HSE06": -0.08, "screened hybrid": 0.24, "r²SCAN+rVV10": -0.44}}]}, "formation_energy_eV_per_formula_unit": {"HSE06": -1.22, "r²SCAN+rVV10": -1.11, "rev-vdW-DF2": -0.81}}, "formation_energy_when_neutral_eV": {"caution": "Some of these results are doubtful; see the notes after them.", "from Cl₂ gas": {"HSE06": 0.51, "r²SCAN+rVV10": 0.24, "rev-vdW-DF2": 0.04}, "notes_on_the_results": {"caution": ["In rev-vdW-DF2 a carrier spreads over the cell, unlike in HSE06."]}}, "energy_released_as_the_free_neutral_atom_joins_the_sheet_eV": {"HSE06": 0.79, "r²SCAN+rVV10": 1.07, "rev-vdW-DF2": 1.37}, "charge_with_the_Fermi_level_at_mid_gap": {"HSE06": "+1", "screened hybrid": "+1", "r²SCAN+rVV10": "+1", "rev-vdW-DF2": "+1"}, "charges_stable_within_the_gap": {"HSE06": [1, -1], "screened hybrid": [1, 0, -1]}, "charge_transition_levels": [{"transition": "(+1/0)", "caution": "Some of these results are doubtful; see the notes after them.", "from_the_vacuum_eV": {"HSE06": -5.49, "screened hybrid": -5.64, "r²SCAN+rVV10": -5.68, "rev-vdW-DF2": -5.8, "r²SCAN+rVV10 with spin–orbit coupling": -5.67}, "above_the_valence_band_eV": {"HSE06": 1.09, "screened hybrid": 1.41, "r²SCAN+rVV10": 0.66, "rev-vdW-DF2": 0.38, "r²SCAN+rVV10 with spin–orbit coupling": 0.62}, "below_the_conduction_band_eV": {"HSE06": 0.44, "screened hybrid": 0.95, "r²SCAN+rVV10": 0.45, "rev-vdW-DF2": 0.34, "r²SCAN+rVV10 with spin–orbit coupling": 0.45}, "notes_on_the_results": {"caution": ["In rev-vdW-DF2 a carrier spreads over the cell, unlike in HSE06. In HSE06 the charge 0 is never the lowest (negative U)."]}}, {"transition": "(0/-1)", "caution": "Some of these results are doubtful; see the notes after them.", "from_the_vacuum_eV": {"HSE06": -5.56, "screened hybrid": -5.59, "r²SCAN+rVV10": -5.39, "rev-vdW-DF2": -5.26, "r²SCAN+rVV10 with spin–orbit coupling": -5.4}, "above_the_valence_band_eV": {"HSE06": 1.02, "screened hybrid": 1.46, "r²SCAN+rVV10": 0.94, "rev-vdW-DF2": 0.91, "r²SCAN+rVV10 with spin–orbit coupling": 0.9}, "below_the_conduction_band_eV": {"HSE06": 0.5, "screened hybrid": 0.9, "r²SCAN+rVV10": 0.16, "rev-vdW-DF2": -0.2, "r²SCAN+rVV10 with spin–orbit coupling": 0.18}, "notes_on_the_results": {"caution": ["In rev-vdW-DF2 a carrier spreads over the cell, unlike in HSE06. In HSE06 the charge 0 is never the lowest (negative U)."]}}, {"transition": "(+1/-1)", "from_the_vacuum_eV": {"HSE06": -5.53, "screened hybrid": -5.61, "r²SCAN+rVV10": -5.54, "rev-vdW-DF2": -5.53, "r²SCAN+rVV10 with spin–orbit coupling": -5.54}, "above_the_valence_band_eV": {"HSE06": 1.05, "screened hybrid": 1.44, "r²SCAN+rVV10": 0.8, "rev-vdW-DF2": 0.64, "r²SCAN+rVV10 with spin–orbit coupling": 0.76}, "below_the_conduction_band_eV": {"HSE06": 0.47, "screened hybrid": 0.93, "r²SCAN+rVV10": 0.3, "rev-vdW-DF2": 0.07, "r²SCAN+rVV10 with spin–orbit coupling": 0.32}}], "agreement_of_the_methods": "HSE06, r²SCAN+rVV10 and rev-vdW-DF2 agree on the sign of the formation energy from the elements, and span 0.47 eV, or 92% of the largest. HSE06, screened hybrid, r²SCAN+rVV10 and rev-vdW-DF2 agree on its charge at mid-gap. From the vacuum, the 4 functionals' (+1/0) levels span 0.31 eV, or 20% of HSE06's gap. From the vacuum, the 4 functionals' (0/-1) levels span 0.33 eV, or 22% of HSE06's gap. From the vacuum, the 4 functionals' (+1/-1) levels span 0.08 eV, or 5% of HSE06's gap.", "states": [{"charge": 1, "method": "HSE06", "net_spin_μB": 0, "structure": "One Cl lies 2.05 Å beyond the sheet's outer plane of atoms, in line with a site of Se along the normal, with 1 Se at 2.14 Å.", "Bader_charges_e": ["Cl -0.28"], "one_electron_levels_in_the_gap_eV": {"HSE06": [], "r²SCAN+rVV10 with spin–orbit coupling": []}, "charge_correction_eV": 0.56, "nearest_atoms": ["Cl 0.00 0.00 3.61", "Se -0.03 -0.13 1.47", "Se 1.91 3.19 1.57", "Se -1.97 3.20 1.57", "Sn 2.04 1.07 -0.03", "Se 3.81 -0.12 1.57", "Sn -2.10 1.08 -0.04", "Se -3.87 -0.11 1.57"], "next_states_found": [{"higher_by_eV": {"HSE06": 0.23}, "net_spin_μB": 0, "structure": "One Cl lies 1.73 Å beyond the sheet's outer plane of atoms, leaning from its nearest atom, with 1 Se at 2.16 Å. Of the host's atoms, these have drawn apart: Se–Sn from 2.70 to 3.96 Å. The sheet bends by 0.2 Å across the cell."}]}, {"charge": 0, "method": "HSE06", "net_spin_μB": 1, "structure": "One Cl lies 2.01 Å beyond the sheet's outer plane of atoms, leaning from its nearest atom, with 1 Se at 2.33 Å.", "largest_moments_μB": ["Cl 0.27", "Se 0.19", "Sn 0.12", "Se 0.12", "Se 0.12", "Se 0.06", "Se 0.06"], "Bader_charges_e": ["Cl -0.38"], "one_electron_levels_in_the_gap_eV": {"HSE06": ["0.69: up, filled, 64% on Se, 20% on Cl, 16% on Sn"], "r²SCAN+rVV10 with spin–orbit coupling": ["0.48: filled", "1.00: empty"]}, "nearest_atoms": ["Cl 0.00 0.00 3.61", "Se 0.00 -1.29 1.66", "Se -1.93 2.11 1.59", "Se 1.93 2.11 1.59", "Sn -1.95 -0.11 0.06", "Sn 1.96 -0.11 0.06"], "next_states_found": [{"higher_by_eV": {"HSE06": 0.06}, "net_spin_μB": 1, "structure": "One Cl lies 2.06 Å beyond the sheet's outer plane of atoms, in line with a site of Se along the normal, with 1 Se at 2.15 Å."}, {"higher_by_eV": {"HSE06": 0.24}, "net_spin_μB": 1, "structure": "One Sn lies 2.17 Å along the normal from a site of Sn, with 1 Cl at 2.35 Å and 3 Se at 2.55 Å. From it, that site's other neighbours are 3 Se at 4.09, 4.11 and 4.36 Å. One Cl lies 2.96 Å beyond the sheet's outer plane of atoms, in line with a site of Sn along the normal, with 1 Sn at 2.35 Å. Around a taken site of Sn, Se–Se has closed from 3.82 to 3.25 Å. The sheet bends by 0.2 Å across the cell."}]}, {"charge": -1, "method": "HSE06", "net_spin_μB": 0, "structure": "One Sn lies 2.11 Å along the normal from a site of Sn, with 1 Cl at 2.37 Å and 3 Se at 2.54 Å. From it, that site's other neighbours are 3 Se at 4.22 Å. One Cl lies 2.91 Å beyond the sheet's outer plane of atoms, in line with a site of Sn along the normal, with 1 Sn at 2.37 Å.", "Bader_charges_e": ["Sn +1.46", "Cl -0.61"], "one_electron_levels_in_the_gap_eV": {"HSE06": ["0.28 (×2): filled, 93% on Se, 7% on Sn"], "r²SCAN+rVV10 with spin–orbit coupling": ["0.33 (×2): filled", "0.37 (×2): filled"]}, "charge_correction_eV": 0.62, "nearest_atoms": ["Sn 0.00 0.00 2.21", "Cl 0.00 0.00 4.58", "Se 0.00 2.52 1.89", "Se 2.18 -1.26 1.89", "Se -2.18 -1.26 1.89", "Se 0.00 -2.18 -1.39", "Se -1.89 1.09 -1.39", "Se 1.89 1.09 -1.39", "Sn -1.84 -3.32 0.01", "Sn -3.79 0.07 0.01", "Sn -1.96 3.25 0.01", "Sn 1.83 -3.32 0.01", "Sn 3.79 0.07 0.00", "Sn 1.95 3.25 0.01"], "next_states_found": [{"higher_by_eV": {"HSE06": 0.4}, "net_spin_μB": 0, "structure": "One Cl lies 1.94 Å beyond the sheet's outer plane of atoms, in line with a site of Se on the sheet's far side along the normal, with 3 Se at 2.98 Å."}]}], "lowest_neutral_shapes_of_the_search": [{"method": "r²SCAN+rVV10, roughly, in the small cell", "above_the_lowest_eV": 0.0, "net_spin_μB": 1, "structure": "One Cl lies 2.03 Å beyond the sheet's outer plane of atoms, leaning from its nearest atom, with 1 Se at 2.40 Å."}, {"method": "r²SCAN+rVV10, roughly, in the small cell", "above_the_lowest_eV": 0.28, "net_spin_μB": 1, "structure": "One Sn lies 2.13 Å along the normal from a site of Sn, with 1 Cl at 2.35 Å and 3 Se at 2.54 and 2.56 (×2) Å. From it, that site's other neighbours are 3 Se at 4.13, 4.16 and 4.21 Å. One Cl lies 2.92 Å beyond the sheet's outer plane of atoms, in line with a site of Sn along the normal, with 1 Sn at 2.35 Å."}], "run_times": ["r²SCAN+rVV10 single point in our DFT code (36 atoms): 18 s on 4 vCPUs (AMD EPYC).", "r²SCAN+rVV10 rough relaxations of the search, up to eight in turn, in our DFT code, 16 runs (37 atoms): 64 to 10,675 s each on 4 vCPUs (AMD EPYC, Intel Xeon).", "relaxations with a learned potential, and not DFT (37 atoms): 14 s on one shared H100.", "relaxations with the learned potential PET-MAD, and not DFT (37 atoms): 150 s on 16 vCPUs (AMD EPYC).", "r²SCAN+rVV10 single point in our DFT code, 5 runs (108 to 109 atoms): 42 to 171 s each on 16 vCPUs (AMD EPYC, Intel Xeon).", "r²SCAN+rVV10 relaxation in our DFT code, 14 runs (109 atoms): 104 to 7,099 s each on 16 vCPUs (AMD EPYC, Intel Xeon).", "HSE06 single point in our DFT code (108 atoms): 14 s on one H200.", "HSE06 relaxation in our DFT code, 6 runs (109 atoms): 155 to 652 s each on 16 vCPUs (AMD EPYC, Intel Xeon).", "HSE06 relaxation in our DFT code, 3 runs (109 atoms): 19 to 26 s each on one H200.", "HSE06 search for a lower electronic state in our DFT code, 3 runs (109 atoms): 33 to 38 s each on one H200.", "r²SCAN+rVV10 search for a lower electronic state in our DFT code, 4 runs (109 atoms): 259 to 431 s each on 16 vCPUs (AMD EPYC 9R45, Intel Xeon).", "screened hybrid single point in our DFT code (108 atoms): 36 s on one H200.", "screened hybrid single point with a search for a lower electronic state in our DFT code, 3 runs (109 atoms): 46 to 99 s each on one H200.", "rev-vdW-DF2 single point in our DFT code (108 atoms): 47 s on 16 vCPUs (AMD EPYC).", "rev-vdW-DF2 relaxation with a search for a lower electronic state in our DFT code, 3 runs (109 atoms): 126 to 460 s each on 16 vCPUs (AMD EPYC, Intel Xeon).", "r²SCAN+rVV10 spin–orbit single point in our DFT code (108 atoms): 14 s on one H200.", "r²SCAN+rVV10 spin–orbit single point with a search for a lower electronic state in our DFT code, 3 runs (109 atoms): 12 to 32 s each on one H200.", "HSE06 search for a lower electronic state in our DFT code (109 atoms): 2,276 s on 16 vCPUs (Intel Xeon)."]}